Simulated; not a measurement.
{"formula": "Ag6AuSb", "space_group": "P-1", "property": "orbital make-up of the electronic states", "method": {"name": "r²SCAN, with Löwdin's projections of the states", "program": "our DFT code", "known_error": "In our tests on 61 crystals, our DFT code and VASP agreed within 0.05 eV on a centre and 1 point on a share nine times in ten, but another choice of orbitals often changes a share by 10 to 60% of itself, and typically moves a centre by 0.1 eV, or by 0.3 for an early metal's d and 0.7 for a metal's p."}, "notes": ["Our DFT code projects the states on free atoms' orbitals, made orthogonal by Löwdin's method, and our own script averages over energy, so counts and shares are approximate.", "A shell's centre is the mean energy of the middle 80% of its filled states, over all its element's atoms, and its marks are the means around their 10% and 90% points. Its count includes its share of the bonds, so a formally empty shell has one too.", "Energies are from the Fermi level, and states are counted down to −12 eV, or −17 for Sb 5s and Sb 5p. A shell may have gaps between its marks, so its centre is a mean and needn't be a level. Weight in a distant band can pull a mark far out, and the centre too.", "Densities of states are of both spins, and are converged to about 5%, except beside narrow peaks and in dips. Those at the Fermi level are averaged over about 0.1 eV, so beside a steep edge they take in its tail.", "These states are calculated without spin–orbit coupling, which would split Au 5d and Sb 5p.", "The remaining notes are on the crystal's structure and ground state.", "The crystal's structure is within 0.1 Å of space group R-3."], "caution": "Some of these results are doubtful; see the notes after them.", "values": {"filled_shells": {"Ag 4d": {"electrons_per_atom": 9.9, "centre_eV": -4.77, "lower_mark_eV": -6.1, "upper_mark_eV": -3.4}, "Au 5d": {"electrons_per_atom": 9.8, "centre_eV": -3.95, "lower_mark_eV": -5.8, "upper_mark_eV": -2.8}, "Sb 5s": {"electrons_per_atom": 1.8, "centre_eV": -9.41, "lower_mark_eV": -10.7, "upper_mark_eV": -2.4}, "Sb 5p": {"electrons_per_atom": 3.9, "centre_eV": -3.44, "lower_mark_eV": -6.4, "upper_mark_eV": -0.6}}, "states_at_the_fermi_level_per_eV_per_atom": 0.22, "mean_states_per_eV_per_atom_in_ranges_from_the_fermi_level": {"−1.5 to 0 eV": 0.3, "−0.3 to 0 eV": 0.29, "0 to 0.3 eV": 0.2, "0 to 1.5 eV": 0.27}, "shares_at_the_fermi_level_percent": {"Sb 5p": 24, "Ag 4d": 11, "Sb 5s": 3, "Au 5d": 2, "the rest": 60}, "states_at_the_fermi_level_per_eV_per_atom_of_its_element": {"Ag 4d": 0.034, "Au 5d": 0.04, "Sb 5s": 0.053, "Sb 5p": 0.42}}, "structure": {"cell": {"a": 5.337, "b": 5.346, "c": 5.353, "alpha": 94.46, "beta": 94.7, "gamma": 94.89}, "sites": [["Ag", "2i", 0.0336, 0.4575, 0.7523], ["Ag", "2i", 0.2478, 0.9647, 0.5445], ["Ag", "2i", 0.4574, 0.7519, 0.0342], ["Au", "1a", 0, 0, 0], ["Sb", "1h", 0.5, 0.5, 0.5]], "relaxed_in": "r²SCAN", "starting_structure": "a calculated one from the Alexandria database"}, "ground_state": {"method": "r²SCAN", "program": "our DFT code", "energy_above_hull_meV_per_atom": 95, "magnetic_order": "none"}, "notes_on_the_results": {"notes": ["Within 1.5 eV of the Fermi level the density of states, per eV and atom and averaged over about 0.1 eV, is highest (0.38) at the lower end of that range. Within 1.5 eV of the Fermi level it is lowest (0.19) at +0.10 eV.", "The rest of the states lies in shells that aren't named, such as most elements' outer s, or in no orbital, as between the atoms. At the Fermi level it is so large that the named shells are a poor description. Most metals' empty p shells aren't projected on, so their neighbours' counts and shares take in part of that weight.", "The remaining notes are on the crystal's structure and ground state.", "Another structure of this formula, one from Alexandria in space group P4/mmm, lies 50 meV per atom below the crystal."]}, "run_times": {"this_property": ["Our DFT code, r²SCAN single point with density of states (8 atoms, 7×7×7 k-mesh, 13×13×13 k-mesh for the density of states): 1.8 min on 16 vCPUs (Intel Xeon)."]}}